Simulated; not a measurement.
{"formula": "Ho2Si4CN6", "space_group": "P2_1/c", "property": "point defect", "of": {"defect": "C on Si's site", "site": ["Si", "4e", 0.4957, 0.521, 0.2502]}, "method": {"name": "HSE06 supercell at one k-point, with the atoms held where r²SCAN left them after a search in PBEsol, and corrected for its size", "program": "VASP 6.6.1, with our DFT code for the band gap and the permittivities, and pydefect 0.10.1 for the correction"}, "notes": ["An electron that might trap itself beside it wasn't sought. This C has no valence electron left to give once the defect's charge is 0, so at +2 the further holes are on the host's atoms. Only the nearest neighbours are listed, so longer bonds may be left out.", "The remaining notes are on the crystal's structure and ground state.", "Ho is calculated as trivalent, with its 4f electrons held in the core, so their moment and levels are left out. Its PAW file is pslibrary's, regenerated with an added f projector that was set by agreement with VASP.", "The gap in r²SCAN is usually too narrow, but the 4f levels that are left out, above all Pr's and Tb's, can really lie inside a wide gap, and make the real one narrower still."], "caution": "Some of these results are doubtful; see the notes after them.", "values": {"host_band_gap_eV": 4.42, "stable_charges": [2, 0, -2], "transition_levels": [{"charges": "+2/0", "above_valence_band_eV": 0.92, "below_conduction_band_eV": 3.51}, {"charges": "0/-2", "above_valence_band_eV": 3.84, "below_conduction_band_eV": 0.59}]}, "structure": {"cell": {"a": 5.901, "b": 9.9, "c": 11.839, "beta": 119.6}, "sites": [["Ho", "4e", 0.1552, 0.0877, 0.4175], ["Ho", "4e", 0.1707, 0.0669, 0.9057], ["Si", "4e", 0.1786, 0.2269, 0.6589], ["Si", "4e", 0.2974, 0.7046, 0.8234], ["Si", "4e", 0.3354, 0.7124, 0.5792], ["Si", "4e", 0.4957, 0.521, 0.2502], ["C", "4e", 0.475, 0.7089, 0.247], ["N", "4e", 0.0056, 0.2099, 0.0014], ["N", "4e", 0.021, 0.2388, 0.2466], ["N", "4e", 0.2023, 0.0532, 0.6362], ["N", "4e", 0.2561, 0.5348, 0.7769], ["N", "4e", 0.4409, 0.5445, 0.6009], ["N", "4e", 0.4598, 0.7126, 0.9902]], "relaxed_in": "r²SCAN", "starting_structure": "a calculated one from the Materials Project"}, "ground_state": {"method": "r²SCAN", "program": "our DFT code", "energy_above_hull_meV_per_atom": 0, "magnetic_order_without_4f_moments": "none"}, "notes_on_the_results": {"notes": ["Charges from +2 to −2 were calculated, in a supercell of 104 atoms whose images lie 11.5 Å apart. There, at one mean-value k-point, away from Γ, VASP relaxed 20 defect structures with PBEsol, and then, with r²SCAN, the best at each charge that the defect held. A relaxation stops, often at its first step in the second functional, once it is predicted to gain under 4 meV more in the first or 8 meV in the second, and that gain is counted. One that runs out of steps may have up to 50 meV left. The size correction (after Kumagai and Oba) uses a static permittivity of 14.0 to 18.9 by axis. Of three sites it is on the one that is lowest at a charge of 0, by 0.10 and 0.30 eV in PBEsol. Its other charges were started only there, and on another site its levels may differ. Of the four sites that Si has, only three were calculated.", "VASP then ran HSE06 on six of the defect's structures and on the perfect cell, with the atoms held. Those are the states that were stable in r²SCAN or might become so, and the hybrid hasn't tested any other charge. The valence-band top is the perfect cell's highest level, moved by r²SCAN's step from its k-point to the true top, and the gap of 4.4 eV is HSE06's by our DFT code. The 4f electrons of Ho are held in the core, so any band edge, level or trapping that they would bring is left out.", "As the Fermi level rises through the gap, the defect's charge goes from +2 to 0, then −2. (+2/0) lies 0.92 eV above the valence-band top and 3.51 eV below the conduction-band bottom. It takes more than one electron at once (negative U), and there the charge +1 lies 0.38 eV higher. (0/−2) lies 3.84 eV above the valence-band top and 0.59 eV below the conduction-band bottom. It takes more than one electron at once (negative U), and there the charge −1 lies 0.34 eV higher.", "Counting from the valence-band top, the study from r²SCAN's energies, in the same gap, has (+2/0) at 0.92 eV; (0/−2) at 3.81 eV.", "At a charge of 0, it has 3 N at 1.51 Å and 1 C at 1.66 Å, where Si had 3 N at 1.74 Å and 1 C at 1.86 Å. At a charge of −2, it has 2 N at 1.48 Å and 1 C at 1.64 Å, where Si had 3 N at 1.74 Å and 1 C at 1.86 Å (of which 1 N is now 2.94 Å away), and lies 0.9 Å off the site. At a charge of +2, it has 2 N at 1.37 Å and 1 C at 1.55 Å, where Si had 3 N at 1.74 Å and 1 C at 1.86 Å (of which 1 N is now 3.12 Å away), and lies 0.5 Å off the site, and one N atom has moved 1.0 Å away from the defect's site, and two N have formed a bond of 1.65 Å.", "HSE06 often makes so wide a gap too narrow, by a few tenths of an eV or, in the widest, by over 2 eV, so levels may lie further from one edge or both than is given, and one just inside the true gap may be missed."], "on_the_method": {"known_error": "This sort of defect wasn't checked systematically, but donors' levels deeper than 0.1 eV were 0.3 eV from measured ones on average, and anion vacancies' 0.5 eV."}}, "run_times": {"this_property": ["Our DFT code, r²SCAN single point (52 atoms, 16 k-points): 12 s on 16 vCPUs (Intel Xeon).", "Our DFT code, HSE06 single point with band energies (52 atoms, 8 k-points, bands at 2 k-points): 5.1 min on 16 vCPUs (Intel Xeon).", "Our DFT code, r²SCAN single point with band energies (52 atoms, 45 k-points, bands at 4 k-points): 22 s on 16 vCPUs (Intel Xeon).", "Our DFT code, r²SCAN DFPT Γ-point phonons, permittivity and Born charges with their ground state (52 atoms, 16 k-points, 72-point k-mesh for the field's response in a reduced basis): 91 min on 16 vCPUs (Intel Xeon).", "pydefect, finite-size charge corrections, 28 runs: 1 to 5 s each on 4 vCPUs (AMD EPYC), summing to 72 s.", "Its runs, timed or not, include those on the perfect crystal, and the semilocal search for the defect's structures."]}}